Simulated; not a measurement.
{"formula": "BSb", "space_group": "F-43m", "property": "an insulator's gap by self-consistent GW, the same whatever the starting functional", "method": {"name": "QSGW, starting from the crystal as relaxed in r²SCAN", "program": "VASP 6.6.1; our DFT code", "as_run": ["QSGW, by VASP on top of our DFT code's G₀W₀, on the structure that r²SCAN relaxed in our DFT code, without spin–orbit coupling or phonons. Starting from HSE06, the levels and orbitals are iterated in both G and the screening."], "by_quantity": ["band gap, least direct gap: QSGW"], "in_general": "Quasiparticle self-consistent GW iterates the levels and orbitals until they reproduce themselves, so it doesn't depend on the starting functional. Its screening lacks the attraction between electrons and holes and is too weak, so its gaps were 0.55 eV wider than measured ones on average over 154 crystals (Großmann and colleagues, 2025). Spin–orbit coupling and phonons, which both narrow gaps, are left out. Our DFT code calculates the first step and VASP the further cycles. Our own scripts extrapolate the first step in plane waves and k-points, add the cycles' change, corrected for their coarse mesh, and interpolate onto denser bands."}, "notes": ["QSGW, by VASP on top of our DFT code's G₀W₀, on the structure that r²SCAN relaxed in our DFT code, without spin–orbit coupling or phonons. Starting from HSE06, the levels and orbitals are iterated in both G and the screening."], "values": {"band_gap_by_QSGW_in_eV": 1.42, "least_direct_gap_by_QSGW_in_eV": 3.48}, "structure": {"cell": {"a": 5.248}, "sites": [["B", "4a", 0, 0, 0], ["Sb", "4c", 0.25, 0.25, 0.25]], "relaxed_in": "r²SCAN", "starting_structure": "a calculated one from the Materials Project"}, "notes_on_the_results": {"notes": ["Band gap by QSGW: 1.42 eV, indirect, from Γ to X. The least direct gap is 3.48 eV, at Γ.", "Between the two edge states HSE06 gives a gap of 1.24 eV, one step of GW from it gives 1.43 and QSGW gives 1.42.", "Spin–orbit coupling narrows r²SCAN's gap by 0.09 eV, which isn't included."], "on_the_method": {"caveats": ["The numerical error is about ±0.08 eV, its largest part from the first step's extrapolations."], "uncertainty_of_the_calculation": {"band gap": "0.08 eV"}}}, "run_times": {"this_calculation": ["Our DFT code, G₀W₀@HSE06 quasiparticle energies with their ground state, 2 runs (2 atoms, 91 bands, 100 eV screening cutoff): 21 s (128 k-points) and 95 s (8×8×8 k-mesh) on 4 vCPUs (Intel Xeon).", "Our DFT code, G₀W₀@r²SCAN quasiparticle energies with their ground state, 4 runs (2 atoms, 16 k-points): from 6 s (91 bands, 100 eV screening cutoff) to 69 s (1,218 bands, 600 eV screening cutoff) on 4 vCPUs (Intel Xeon), summing to 1.9 min.", "Our DFT code, r²SCAN single point with band energies, 2 runs (2 atoms, 9×9×9 k-mesh): 13 s (bands at 1 k-point) and 14 s (bands at 25 k-points) on 4 vCPUs (Intel Xeon).", "Our DFT code, r²SCAN+SOC single point with band energies (2 atoms, 432 k-points, with a search for the band edges over many further k-points): 21 s on 4 vCPUs (Intel Xeon)."]}}